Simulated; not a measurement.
{"formula": "Na2BaAg2Sb2", "space_group": "R-3m", "property": "effective masses", "method": {"name": "r²SCAN+rVV10 without spin–orbit coupling or phonons, as the bare bands' conductivity masses, averaged over each edge's carriers at 300 K", "program": "The DFT code and BoltzTraP2 26.3.1", "known_error": "Our tests don't cover masses that fail their checks, or that are from a gap under 0.1 eV."}, "caution": "Some of these results are doubtful; see the notes after them.", "structure": {"cell": {"a": 4.862, "c": 28.078}, "sites": [["Na", "6c", 0, 0, 0.137], ["Ba", "3a", 0, 0, 0], ["Ag", "6c", 0, 0, 0.4186], ["Sb", "6c", 0, 0, 0.2523]], "relaxed_in": "r²SCAN+rVV10", "starting_structure": "a calculated one from the Alexandria database"}, "values": {"electron_mass_mₑ": null, "hole_mass_mₑ": null}, "ground_state": {"method": "r²SCAN+rVV10", "program": "dft", "energy_above_hull_meV_per_atom": 5, "magnetic_order": "none"}, "notes_on_the_results": {"notes": ["Carrier masses, by BoltzTraP2 on the DFT code's bands in r²SCAN+rVV10 without spin–orbit coupling, whose gap is 0.06 eV. They are averaged over the carriers in all of a band edge's valleys at 300 K, with one relaxation time. Below, k is in the reciprocal axes of the conventional cell. The figures in these notes are only a guide, and aren't given as values.", "Electrons, whose edge lies at the zone-boundary point k = (0, 0.5, 1): 0.36 mₑ in the ab plane and 0.26 along c, with a harmonic mean of 0.32. Their density-of-states mass, with all bands and valleys, is 0.77 mₑ. At the edge's own wavevector, the next band lies 1.02 eV higher. Among the states within 0.1 eV of the edge, that vertical distance falls to about 0.95 eV.", "Holes, whose edge lies at the zone-boundary point k = (0, 0, 1.5): 0.15 mₑ in the ab plane and 6.15 along c, with a harmonic mean of 0.22. Their density-of-states mass, with all bands and valleys, is 0.99 mₑ. Two bands meet at the edge, to within 5 meV.", "With a gap under 0.1 eV the masses are unsure, since a slight error in the levels could close it, or change a light mass greatly.", "The remaining notes are on the crystal's structure and ground state.", "In r²SCAN+rVV10, a gap as narrow as this crystal's is often half the real one, or less."]}, "run_times": {"this_property": ["r²SCAN+rVV10 single point with band energies, 2 runs (7 atoms, 256 k-points): 6 s (bands at 1 k-point) and 17 s (bands at 42 k-points) on 4 vCPUs.", "r²SCAN+rVV10 single point with band energies, 5 runs (7 atoms, 256 k-points): from 8 s (bands at 250 k-points) to 15 s (bands at 320 k-points) on 16 vCPUs (Intel Xeon), summing to 56 s.", "BoltzTraP2, band interpolation and Boltzmann transport (7 atoms, 5 bands, 673 irreducible k-points): 27 s on 4 vCPUs (AMD EPYC).", "Together these used 18 vCPU-minutes."]}}